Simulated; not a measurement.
{"reaction": "Sn(OtBu)4 + HF → SnF(OtBu)3 + tBuOH", "what": "Exchange of OtBu in tetrakis(tert-butoxo)tin with HF, in the gas", "ligands": {"OtBu": "tert-butoxo"}, "about": "Each species is calculated as one uncharged molecule in vacuum, in its lowest form found, whatever its form in a real solid, liquid or vapour. Molecules are chosen to fill series, and some have never been made.", "series": ["Exchange of OtBu in M(OtBu)4 with HF, in the gas", "Exchange of X in SnX4 with HF, in the gas", "Exchange of OtBu in Sn(OtBu)4 with a co-reactant, in the gas"], "method": {"program": "The DFT code, in Gaussian basis sets, with all electrons and scalar relativity (X2C).", "structures": "Shapes, conformers and spins were searched with the learned potential OrbMol-v2. The lowest few of each spin were then relaxed in PBE0-D3(BJ), which also gave the harmonic vibrations. That used x2c-TZVPPall on C and H, and the energies' basis on other atoms.", "energies": "Single points on those structures, each with a search for lower electronic states, in x2c-TZVPPall (quadruple zeta from K on) with added diffuse functions, and with no counterpoise correction. Open shells are unrestricted, and so is a singlet where that lowers it. Each species has the spin that is lowest in ωB97M-V, which is the main method. ωB97M(2) is a double hybrid.", "thermal_terms": "An ideal gas at 1 bar, of rigid rotors with PBE0-D3(BJ)'s unscaled harmonic vibrations. The entropy of modes under about 100 cm⁻¹ is damped by Grimme's formula. Only one conformer counts, so entropies and free energies of floppy molecules are rough. All the methods share these terms, and the spin–orbit shift.", "charges_and_bond_orders": "Intrinsic charges and spin populations come from the DFT code's own form of intrinsic atomic orbitals, and bond orders are Wiberg–Mayer indices in similar orbitals.", "spin_orbit_coupling": "Its shift is that of self-consistent two-component PBE0, in a triple-zeta basis with spin–orbit core potentials on heavy atoms. A light degenerate radical has its first-order lowering instead, and a free F, Cl or Br atom has its hydride's shift plus that lowering (an atom's from the DFT code's built-in PBE atom)."}, "check_against_measurements": "This reaction counts as unchecked, as the check had too few cases like it. On 30 measured exchange enthalpies (nearly all the mean, per ligand, of replacing all of a centre's halides, methyls or hydrides with HF or water), ωB97M-V is off by a mean of 5 kJ/mol (11%), and passes the marks that were set beforehand.", "check_of_the_search": "Of 139 random reactions that were searched again, with 2.5 times the effort and other random starts, 0 of 263 species and 2 of 32 saddles came out over 4 kJ/mol lower. The largest fall in a barrier was 41 kJ/mol (13%). The reaction enthalpies moved by a mean of 0.1 kJ/mol (0.04%). That leaves out 1 whose repeat hadn't ended.", "products_less_reactants": {"enthalpy_at_298_K_kJ_per_mol": {"ωB97M-V": -22.2, "PBE0-D3(BJ)": -23.8, "r²SCAN-D4": -30.0, "ωB97M(2)": -22.0}, "agreement": "The 4 values agree on its sign. They span 8 kJ/mol, or 36% of ωB97M-V's.", "its_parts_kJ_per_mol": {"ωB97M-V electronic energy": -25.4, "spin–orbit shift": 0.1, "PBE0-D3(BJ) zero-point energy": 7.3, "heating to 298 K": -4.2}, "PBE0-D3(BJ)_entropy_at_298_K_J_per_mol_K": 53, "ωB97M-V_Gibbs_energy_at_1_bar_kJ_per_mol": {"298 K": -38, "500 K": -51, "700 K": -63}, "D3(BJ)_dispersion's_part_of_PBE0's_value_kJ_per_mol": 23.4}, "barrier": {"path": "One step, in the reactant's spin, in which one molecule of the co-reactant binds to the centre, and passes a hydrogen to the leaving ligand's donor atom. No other mechanism was searched, and one may be faster. Any complex of the two reactants isn't calculated here. Where a Lewis acid meets a base such as NH3 or H2O, the barrier from their complex can be higher by 100 kJ/mol or more.", "search": "It's the lowest found in 48 tries with the learned potential OrbMol-v2, refined in PBE0-D3(BJ). Only the potential's own saddle, which lies close by, was followed downhill to both sides.", "check_against_measurements": "This kind of step is unchecked, as the check had no such case. A check on 9 measured activation energies (of β-hydride elimination from alkyls of B, Al and Ga, and of the decay of SiH4, Si2H6 and GeH4) missed its marks, as only 5 gave a saddle in PBE0. With ωB97M-V added for such saddles, 9 of the same cases give one, and ωB97M-V is off by a mean of 10 kJ/mol (6.3%), and most on Si2H6, whose saddle lies under its products. Its changes between like molecules are 83% off, and too few are clear for a verdict.", "notes": ["The saddle lies below the separate reactants, which first bind to each other.", "In enthalpy the saddle lies below the separate products, so parting those takes more than this barrier."], "from_the_separate_reactants_to_the_saddle_without_tunnelling": {"enthalpy_at_298_K_kJ_per_mol": {"ωB97M-V": -24.1, "PBE0-D3(BJ)": -24.7, "r²SCAN-D4": -37.5, "ωB97M(2)": -18.7}, "agreement": "The 4 values agree on its sign. They span 19 kJ/mol, or 78% of ωB97M-V's.", "its_parts_kJ_per_mol": {"ωB97M-V electronic energy": -21.1, "spin–orbit shift": 0.1, "PBE0-D3(BJ) zero-point energy": 2.9, "heating to 298 K": -6.0}, "PBE0-D3(BJ)_entropy_at_298_K_J_per_mol_K": -145, "ωB97M-V_Gibbs_energy_at_1_bar_kJ_per_mol": {"298 K": 19, "500 K": 49, "700 K": 78}, "D3(BJ)_dispersion's_part_of_PBE0's_value_kJ_per_mol": -8.6}, "saddle_in_PBE0-D3(BJ)": {"imaginary_wavenumber_cm⁻¹": 334, "breaking": [{"bond": "F–H", "length_Å": 1.125, "order": 0.39}, {"bond": "Sn–O", "length_Å": 2.06, "order": 0.51}], "forming": [{"bond": "O–H", "length_Å": 1.211, "order": 0.41}, {"bond": "Sn–F", "length_Å": 2.377, "order": 0.17}], "moving_hydrogen's_intrinsic_charge_e": 0.41, "centre's_intrinsic_charge_e": 1.79, "atoms_Å": "Sn 0.000 0.000 0.000; C -0.888 -3.124 1.977; C 0.470 -2.491 1.717; C 1.374 -2.661 2.930; C 1.126 -3.090 0.484; O 0.306 -1.075 1.581; H -1.352 -2.661 2.849; H -1.541 -2.990 1.115; H -0.783 -4.193 2.171; H 2.345 -2.195 2.748; H 1.532 -3.719 3.148; H 0.924 -2.188 3.804; H 0.487 -2.979 -0.393; H 2.082 -2.601 0.283; H 1.313 -4.155 0.632; C 2.753 1.329 1.124; C 1.518 2.130 1.514; C 1.164 1.884 2.974; C 1.759 3.612 1.266; O 0.400 1.785 0.699; H 2.978 1.459 0.065; H 2.601 0.264 1.323; H 3.621 1.649 1.704; H 0.280 2.463 3.246; H 0.953 0.826 3.136; H 1.984 2.181 3.631; H 0.861 4.183 1.510; H 1.999 3.785 0.216; H 2.583 3.982 1.879; C -4.242 0.842 -0.365; C -2.899 1.258 0.208; C -2.787 0.868 1.672; C -2.651 2.740 0.009; O -1.905 0.543 -0.565; H -4.291 1.076 -1.429; H -4.406 -0.230 -0.235; H -5.049 1.373 0.143; H -3.564 1.364 2.257; H -2.903 -0.211 1.797; H -1.819 1.168 2.078; H -2.734 2.998 -1.048; H -1.652 3.003 0.358; H -3.387 3.323 0.565; C 0.909 1.744 -2.689; C 1.063 0.235 -2.800; C -0.112 -0.366 -3.557; C 2.373 -0.114 -3.490; O 1.164 -0.364 -1.506; H -0.025 2.010 -2.186; H 0.892 2.202 -3.680; H 1.735 2.175 -2.121; H -0.133 -0.003 -4.586; H -1.059 -0.097 -3.084; H -0.035 -1.454 -3.569; H 3.214 0.298 -2.931; H 2.491 -1.197 -3.541; H 2.395 0.288 -4.504; F -1.506 -1.646 -0.819; H -2.018 -0.646 -0.771"}}, "rates": {"method": "Transition-state theory for this one path, with no tunnelling or recrossing, for a free precursor molecule in 100 Pa of the co-reactant. It's capped where the step or its reverse would outrun the collisions of hard spheres 5 Å across. Where the two bind by over about 90 kJ/mol, most of the precursor can be held as their complex, and reacts more slowly than this. It's the forward rate alone, in the high-pressure limit, so a small molecule at a reactor's pressure can be far slower, and a surface far faster. The rates aren't checked against measurements, and an error of 10 kJ/mol changes one 8-fold at 300 °C. The methods share their entropies, whose error can be tenfold too, and isn't in the spread.", "200 °C": {"log10_of_the_rate_per_s": {"ωB97M-V": 5.1, "PBE0-D3(BJ)": 5.1, "r²SCAN-D4": 6.5, "ωB97M(2)": 4.5}, "spread_across_methods_in_powers_of_ten": 2.1, "in_ωB97M-V": {"set_by": "the saddle", "ΔH_kJ_per_mol": -25, "log10_of_the_prefactor_of_exp(−ΔH/RT)_per_s": 2.2}}, "300 °C": {"log10_of_the_rate_per_s": {"ωB97M-V": 4.7, "PBE0-D3(BJ)": 4.7, "r²SCAN-D4": 5.9, "ωB97M(2)": 4.2}, "spread_across_methods_in_powers_of_ten": 1.7, "in_ωB97M-V": {"set_by": "the saddle", "ΔH_kJ_per_mol": -26, "log10_of_the_prefactor_of_exp(−ΔH/RT)_per_s": 2.3}}, "400 °C": {"log10_of_the_rate_per_s": {"ωB97M-V": 4.4, "PBE0-D3(BJ)": 4.4, "r²SCAN-D4": 5.4, "ωB97M(2)": 4.0}, "spread_across_methods_in_powers_of_ten": 1.5, "in_ωB97M-V": {"set_by": "the saddle", "ΔH_kJ_per_mol": -26, "log10_of_the_prefactor_of_exp(−ΔH/RT)_per_s": 2.4}}}, "species": [{"species": "Sn(OtBu)4", "name": "tetrakis(tert-butoxo)tin", "formula": "C16H36O4Sn", "spin": "singlet", "starts_relaxed": {"by the learned potential": 48, "by DFT, until clearly higher": 2}, "in_PBE0-D3(BJ)": {"bonds_to_the_centre": [{"ligand": "OtBu", "count": 4, "distances_Å": {"Sn–O": 1.95}, "bond_order": 0.73, "relaxed_force_constant_N_per_m": 321, "ligand's_intrinsic_charge_e": -0.44}], "angles_degrees": {"O–Sn–O": [107, 114]}, "centre's_charge_e": {"intrinsic": 1.77, "Bader": 2.46}, "dipole_moment_D": 0.01, "highest_filled_level_eV": -7.6, "orbital_gap_eV": 6.74, "zero_point_energy_kJ_per_mol": 1319.0, "entropy_at_298_K_J_per_mol_K": 757, "strongest_harmonic_infrared_bands_[cm⁻¹,km/mol]": [[621, 131], [976, 651], [1213, 548], [1391, 154], [3135, 330]], "atoms_Å": "Sn 0.000 0.000 0.000; C 2.344 -1.147 -2.490; C 1.050 -0.398 -2.776; C 1.195 0.469 -4.017; C -0.106 -1.374 -2.945; O 0.788 0.514 -1.708; H 2.598 -1.818 -3.314; H 2.247 -1.741 -1.579; H 3.164 -0.438 -2.359; H 0.268 1.012 -4.207; H 1.996 1.195 -3.873; H 1.429 -0.140 -4.892; H 0.056 -2.024 -3.807; H -1.044 -0.835 -3.089; H -0.204 -2.018 -2.066; C 1.627 3.208 0.242; C 1.594 2.153 1.338; C 1.600 2.804 2.712; C 2.772 1.200 1.199; O 0.358 1.439 1.266; H 2.539 3.805 0.302; H 0.771 3.877 0.343; H 1.587 2.736 -0.742; H 2.501 3.405 2.853; H 1.563 2.042 3.491; H 0.729 3.451 2.823; H 3.718 1.730 1.328; H 2.715 0.407 1.947; H 2.789 0.743 0.205; C -0.266 -1.790 2.700; C 0.232 -2.581 1.500; C -0.904 -3.379 0.875; C 1.372 -3.501 1.909; O 0.788 -1.707 0.516; H -1.101 -1.141 2.420; H 0.534 -1.172 3.111; H -0.624 -2.459 3.486; H -1.319 -4.093 1.590; H -1.704 -2.710 0.551; H -0.539 -3.933 0.009; H 1.755 -4.033 1.037; H 1.034 -4.234 2.644; H 2.188 -2.921 2.344; C -4.166 0.227 -0.608; C -2.878 0.826 -0.066; C -3.070 1.313 1.363; C -2.406 1.964 -0.960; O -1.932 -0.246 -0.074; H -4.476 -0.616 0.012; H -4.017 -0.132 -1.627; H -4.967 0.969 -0.612; H -2.133 1.709 1.760; H -3.825 2.101 1.409; H -3.396 0.488 1.998; H -2.210 1.601 -1.970; H -1.491 2.415 -0.566; H -3.159 2.752 -1.016"}}, {"species": "HF", "name": "hydrogen fluoride", "formula": "HF", "smiles": "F", "spin": "singlet"}, {"species": "SnF(OtBu)3", "name": "tris(tert-butoxo)fluorotin", "formula": "C12H27FO3Sn", "spin": "singlet", "starts_relaxed": {"by the learned potential": 48, "by DFT, until clearly higher": 2}, "in_PBE0-D3(BJ)": {"bonds_to_the_centre": [{"ligand": "F", "count": 1, "distances_Å": {"Sn–F": 1.919}, "bond_order": 0.57, "relaxed_force_constant_N_per_m": 356, "ligand's_intrinsic_charge_e": -0.6}, {"ligand": "OtBu", "count": 3, "distances_Å": {"Sn–O": 1.939}, "bond_order": 0.76, "relaxed_force_constant_N_per_m": 338, "ligand's_intrinsic_charge_e": -0.42}], "angles_degrees": {"F–Sn–O": [107], "O–Sn–O": [111, 112]}, "centre's_charge_e": {"intrinsic": 1.86, "Bader": 2.5}, "dipole_moment_D": 1.43, "highest_filled_level_eV": -7.96, "orbital_gap_eV": 6.68, "zero_point_energy_kJ_per_mol": 994.8, "entropy_at_298_K_J_per_mol_K": 661, "strongest_harmonic_infrared_bands_[cm⁻¹,km/mol]": [[633, 90], [970, 510], [1210, 417], [1394, 127], [3139, 211]], "atoms_Å": "Sn 0.000 0.000 0.000; F -1.552 -1.123 -0.113; C 2.411 0.188 -2.632; C 1.725 -1.086 -2.163; C 2.639 -2.288 -2.333; C 0.417 -1.298 -2.909; O 1.485 -0.994 -0.751; H 2.657 0.129 -3.694; H 3.334 0.345 -2.071; H 1.760 1.052 -2.481; H 2.908 -2.423 -3.382; H 2.142 -3.193 -1.981; H 3.553 -2.149 -1.755; H 0.596 -1.451 -3.974; H -0.112 -2.168 -2.517; H -0.232 -0.420 -2.816; C 0.543 -0.047 4.163; C 0.945 -0.504 2.771; C 0.476 -1.929 2.519; C 2.449 -0.391 2.575; O 0.288 0.402 1.874; H -0.538 -0.119 4.287; H 0.840 0.992 4.317; H 1.024 -0.662 4.925; H 0.906 -2.616 3.249; H -0.612 -1.991 2.582; H 0.792 -2.275 1.529; H 2.727 -0.694 1.563; H 2.983 -1.031 3.281; H 2.771 0.640 2.731; C -0.248 3.549 0.392; C -1.140 2.698 -0.499; C -1.595 3.482 -1.719; C -2.338 2.177 0.280; O -0.372 1.605 -1.022; H 0.622 3.895 -0.169; H 0.097 2.971 1.252; H -0.789 4.422 0.764; H -2.221 2.857 -2.357; H -2.167 4.362 -1.421; H -0.730 3.809 -2.298; H -2.016 1.641 1.180; H -2.934 1.503 -0.337; H -2.975 3.000 0.610"}}, {"species": "tBuOH", "name": "tert-butanol", "formula": "C4H10O", "smiles": "CC(C)(C)O", "spin": "singlet"}], "run_times": ["search over shapes, conformers and spins, with the learned potential OrbMol-v2, 4 runs (2 to 57 atoms): 10 to 1,141 s each on 4 vCPUs (AMD EPYC).", "PBE0-D3(BJ) relaxations and vibrations, in the DFT code (57 atoms): 820 s on 32 vCPUs (AMD EPYC).", "single points in four functionals, with PBE0's charges and bond orders, in the DFT code, 2 runs (57 to 59 atoms): 354 to 516 s each on 32 vCPUs (AMD EPYC).", "PBE0-D3(BJ) relaxations and vibrations, in the DFT code, 2 runs (2 to 15 atoms): 4 to 30 s each on 4 vCPUs (AMD EPYC).", "single points in four functionals, with PBE0's charges and bond orders, in the DFT code, 2 runs (2 to 15 atoms): 9 to 38 s each on 4 vCPUs (AMD EPYC).", "PBE0-D3(BJ) relaxations and vibrations, in the DFT code (44 atoms): 808 s on 16 vCPUs (AMD EPYC).", "single points in four functionals, with PBE0's charges and bond orders, in the DFT code (44 atoms): 418 s on 16 vCPUs (AMD EPYC).", "PBE0 single points without and with spin–orbit coupling, in the DFT code, 3 runs (44 to 59 atoms): 48 to 75 s each on 16 vCPUs (AMD EPYC).", "PBE0 single points without and with spin–orbit coupling, in the DFT code, 2 runs (2 to 15 atoms): 3 to 5 s each on 4 vCPUs (AMD EPYC).", "search for the saddle point, with the learned potential OrbMol-v2 (59 atoms): 6,356 s on 4 vCPUs (AMD EPYC).", "PBE0-D3(BJ) saddle search and vibrations, in the DFT code (59 atoms): 1,222 s on 32 vCPUs (Intel Xeon)."]}